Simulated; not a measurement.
{"formula": "NaAg3O2", "space_group": "Ibam", "property": "lattice thermal conductivity", "of": {"temperature_K": 600}, "method": {"name": "the phonons' Boltzmann equation with three-phonon, four-phonon and isotope scattering, and wave-like tunnelling between branches, on forces from r²SCAN", "program": "The DFT code, phono3py 4.13 and FourPhonon 1.3, with our own scripts for the force constants", "known_error": "In our tests near 300 K, some in PBEsol, crystals that were too anharmonic for this method or had imaginary modes came out at 0.3 to 4 times the measured value."}, "notes": ["An element's sites are numbered in the order in which the structure lists them.", "Wavevectors q are in the reciprocal axes of the conventional cell. After ≡ comes the shortest equivalent one.", "The remaining notes are on the crystal's structure and ground state.", "r²SCAN puts Cu's and Ag's filled d levels too high, so such a compound's gap is typically 0.8 to 1.5 eV too narrow, and can close."], "caution": "Some of these results are doubtful; see the notes after them.", "values": {"conductivity_W_per_m_K": null}, "structure": {"cell": {"a": 6.115, "b": 10.451, "c": 5.953}, "sites": [["Na", "4a", 0, 0, 0.25], ["Ag", "4d", 0.5, 0, 0], ["Ag", "8e", 0.25, 0.25, 0.25], ["O", "8j", 0.2107, 0.1103, 0]], "relaxed_in": "r²SCAN", "starting_structure": "a measured one from the Crystallography Open Database"}, "ground_state": {"method": "r²SCAN", "program": "dft", "energy_above_hull_meV_per_atom": 0, "magnetic_order": "none"}, "notes_on_the_results": {"notes": ["The conductivity isn't settled, since in displacements as large as thermal motion's at 600 K the cubic forces are 34.2% of the harmonic ones, and we trust force constants of the lattice at rest only up to 30%. Its phonons' widths are on average 7.2% of their frequencies. The fitted force constants give no imaginary phonon.", "The solution itself came to 1.07 W/(m K), as a mean over directions. That and the figures below may be far off, and count as no values. In our tests, crystals that were too anharmonic mostly came out at 0.4 to 0.9 times their measured conductivities, but CuI at 4 times. The force constants were fitted to the forces in 118 randomly displaced supercells, with Born charges found by perturbation theory with r²SCAN.", "By direction, the solution came to 0.69 W/(m K) along a, 0.95 along b and 1.57 along c.", "The heat capacity is 2.52 MJ/(m³ K). In displacements as large as classical thermal motion's, the cubic forces are 34% of the harmonic ones. The strongest bonds set that figure, which says little of a loosely held atom. Over all the modes, most of which carry little heat, the phonons' widths are on average 7.2% of their frequencies, and would be 4.3% without four-phonon scattering. Four-phonon collisions make 39% of the scattering of those that carry the heat.", "Half of the heat is carried by phonons below 45 cm⁻¹, and nine tenths below 213, in a spectrum that reaches 541 and whose widest gap runs from 278 to 342. Half is carried by free paths of over 2.8 nm, in modes that hold 3.5% of the heat capacity. Half is carried by phonons that are faster than 1.4 km/s, and half by those that live longer than 2.2 ps. These medians follow whichever modes still carry the heat, so more scattering can raise them. Those figures are of the mean over directions. In the worst one, half of the heat is carried by modes that hold 1.1% of the heat capacity, and the carriers' velocities have a median component that way of 0.90 km/s, and their lifetimes a median of 2.6 ps. In the best, those are 3.3%, 1.2 km/s and 1.9 ps.", "By frequency, in steps of 50 cm⁻¹ from zero, the shares of the heat are 55, 23, 10, 1, 6 and 1%, with 4% above 300. By branch, counted from the lowest at each wavevector, the first 6 carry 18, 21, 8, 12, 4 and 3%, and the other 30 together 33%.", "These are the 8 modes with the largest shares of the heat on this mesh of 810 wavevectors, each with its number of equivalent wavevectors, its frequency, speed and lifetime, and their joint share: branch 4 at q = (0, 0, 1/9), ×2, 26 cm⁻¹, 4.0 km/s, 9.6 ps, 2.0%; branch 2 at q = (0, 1/5, 0), ×2, 11 cm⁻¹, 1.6 km/s, 48 ps, 1.7%; branch 4 at q = (0, 1/5, 1/9), ×4, 34 cm⁻¹, 3.4 km/s, 6.8 ps, 1.7%; branch 2 at q = (0, 0, 1/9), ×2, 11 cm⁻¹, 1.8 km/s, 37 ps, 1.5%; branch 1 at q = (1/9, 0, 0), ×2, 8 cm⁻¹, 1.3 km/s, 75 ps, 1.5%; branch 4 at q = (1/9, 1/5, 1/9), ×8, 38 cm⁻¹, 2.9 km/s, 4.4 ps, 1.4%; branch 2 at q = (1/9, 1/5, 0), ×4, 13 cm⁻¹, 1.5 km/s, 29 ps, 1.4%; branch 1 at q = (0, 1/5, 0), ×2, 10 cm⁻¹, 1.6 km/s, 43 ps, 1.4%. The modes nearest Γ also stand for the longer waves that the mesh misses, so their shares, and those of the lowest frequencies, depend on the mesh. The four-phonon rates are sampled at random, so the lifetime and share of a mode that is scattered mostly that way can be far off.", "It would be 66% higher without four-phonon scattering, the same with one isotope of each element, and 1% lower by relaxation times, which treat every collision as resisting the flow. Tunnelling between modes gives 27% of it, or 0.29 W/(m K), which is left out of the shares of the heat above. Our own correction for the longest sound waves, which phono3py's mesh samples poorly, gives 6% of the conductivity. In grains of 100 nm, whose walls scatter every phonon, it is 1.00 W/(m K), or 93% as much. That includes 0.29 W/(m K) of tunnelling, which was calculated again with the walls' scattering added to the modes' widths. Of the heat in those grains, tunnelling aside, half is carried below 49 cm⁻¹ and nine tenths below 222, and the lowest three branches carry 44%. With tunnelling, the conductivity within such a grain is 0.63 W/(m K) along a, 0.87 along b and 1.48 along c. Tunnelling isn't calculated again for the mean values without four-phonon scattering and with one isotope of each element, but is held at 0.29 W/(m K).", "By the fitted force constants, the lowest optical mode at Γ is 24 cm⁻¹, moving the atoms mostly along b, with 92% of its kinetic energy on Ag (51% on Ag1 and 41% on Ag2); and the lowest mode of the waves that double the cell, at the zone-boundary point q = (0, 0, 1) ≡ (0, 1, 0), is 30 cm⁻¹, moving the atoms mostly along c, with 91% of its kinetic energy on Ag (91% on Ag2). Under 40 cm⁻¹ the fit can be off by tens of cm⁻¹, and can hide a weak instability. A mode can be low because its atoms are heavy, so these shares needn't show which atom is held most loosely.", "At 600 K its phonons are strongly damped. Heat then also shifts their frequencies, which is left out, and can change the value by a third or more.", "A separate calculation of its harmonic spectrum, by frozen waves, found no imaginary mode at its own wavevectors."]}, "run_times": {"this_property": ["Drawing of randomly displaced supercells: 1 s on 4 vCPUs (AMD EPYC).", "r²SCAN single point, 98 runs: from 9 s (48 atoms, 12 k-points) to 25 s (60 atoms, 9 k-points) on 16 vCPUs (AMD EPYC), summing to 24 min.", "r²SCAN single point, 24 runs (36 atoms): from 19 s (9 k-points) to 31 s (12 k-points) on 4 vCPUs (AMD EPYC), summing to 11 min.", "r²SCAN DFPT permittivity and Born charges with their ground state (12 atoms, 128 k-points, further k-points of its own for the field's response): 73 s on 4 vCPUs (AMD EPYC 9R45).", "phono3py and FourPhonon, phonon Boltzmann transport with three-phonon scattering and randomly sampled four-phonon processes, after a fit of force constants to given forces (12 atoms, 810 three-phonon q-points): 3.4 min on 16 vCPUs (AMD EPYC).", "Together these used 8.2 vCPU-hours."]}}